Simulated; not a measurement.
{"formula": "Fe12O13", "space_group": "P1", "property": "lattice thermal conductivity", "of": {"temperature_K": 600}, "method": {"name": "the phonons' Boltzmann equation with three-phonon, four-phonon and isotope scattering but none by spins, and wave-like tunnelling between branches, on forces from r²SCAN+U", "program": "The DFT code, phono3py 4.13 and FourPhonon 1.3, with our own scripts for the force constants", "known_error": "In our test of r²SCAN near 300 K on 7 crystals with such strongly damped phonons, it was typically a factor of 1.4 from the measured value, and mostly too low. None of those was a metal or a magnet, or held hydrogen."}, "notes": ["The conductivity is a mean over directions, for the perfect lattice as it is at 0 K, whether or not that survives to this temperature.", "The force constants were fitted to the forces in 140 randomly displaced supercells, with Born charges found by perturbation theory with PBEsol+U, on the crystal as relaxed in that, with a U of 3.5 eV on Fe.", "The forces are those of the antiferromagnetic state that was calculated, at 0 K. Heat that the spins carry is left out, and so is their scattering of phonons. That scattering would lower the lattice's part, above all where the spins are disordered. In our test at 300 K, MnF₂, MnO and MnTe, and NiO and Fe₂O₃ with a U, came out at 0.7 to 1.4 times their measured conductivities, but Cr₂O₃ at 3.4 times.", "The strongest bonds set the cubic forces' share, which says little of a loosely held atom.", "The carriers' medians are weighted by the heat that each mode carries, and that of the free path needn't be the product of the other two. These medians follow whichever modes still carry the heat, so more scattering can raise them.", "Branches are counted from the lowest at each wavevector.", "The phonons' mesh has 245 wavevectors, and a listed mode's share of the heat is that of all its equivalent wavevectors together. The modes nearest Γ also stand for the longer waves that the mesh misses, so their shares, and those of the lowest frequencies, depend on the mesh.", "Tunnelling between branches is in the conductivity, and is left out of the shares of the heat and of the medians.", "This cell is nearly made up of copies of a smaller one, whose branches it folds together, so tunnelling's share isn't settled. In our test, on structures that a learned potential relaxed and with its forces, practically pure MgO, Si and AlN in cells of 16 to 64 atoms got 11 to 25% less conductivity than in their own cells, and up to 22% of it counted as tunnelling, against under 1%.", "An element's sites are numbered in the order in which the structure lists them.", "The heat capacity and the diffusivity too are the vibrations' alone.", "Wavevectors q are in the reciprocal axes of the conventional cell.", "The remaining notes are on the crystal's structure and ground state.", "In our tests on oxides, the gap in r²SCAN with a U missed measured ones by 0.5 eV on average, and was about as often too wide as too narrow.", "r²SCAN+U can choose the wrong magnetic order, or give one to a crystal that really has none.", "With a U, an order of the d orbitals can distort a crystal far more than it really does."], "caution": "Some of these results are doubtful; see the notes after them.", "structure": {"cell": {"a": 6.776, "b": 6.827, "c": 6.834, "alpha": 107.2, "beta": 107.36, "gamma": 107.53}, "sites": [["Fe", "1a", 0, 0, 0], ["Fe", "1a", 0.0563, 0.6989, 0.2252], ["Fe", "1a", 0.1455, 0.3839, 0.4502], ["Fe", "1a", 0.2279, 0.0791, 0.6751], ["Fe", "1a", 0.3179, 0.7745, 0.9189], ["Fe", "1a", 0.3955, 0.4783, 0.1472], ["Fe", "1a", 0.4749, 0.164, 0.3726], ["Fe", "1a", 0.5412, 0.8455, 0.5858], ["Fe", "1a", 0.6141, 0.5452, 0.8328], ["Fe", "1a", 0.6907, 0.2227, 0.0649], ["Fe", "1a", 0.847, 0.6369, 0.5278], ["Fe", "1a", 0.9263, 0.3083, 0.7537], ["O", "1a", 0.0454, 0.3387, 0.0867], ["O", "1a", 0.1361, 0.0648, 0.3274], ["O", "1a", 0.1979, 0.7221, 0.5755], ["O", "1a", 0.2834, 0.4331, 0.801], ["O", "1a", 0.343, 0.1141, 0.0407], ["O", "1a", 0.3943, 0.8178, 0.2581], ["O", "1a", 0.4953, 0.4923, 0.4793], ["O", "1a", 0.5582, 0.188, 0.6964], ["O", "1a", 0.6636, 0.9051, 0.9264], ["O", "1a", 0.725, 0.5464, 0.1689], ["O", "1a", 0.8016, 0.2975, 0.4363], ["O", "1a", 0.9145, 0.9682, 0.674], ["O", "1a", 0.9534, 0.671, 0.8847]], "relaxed_in": "r²SCAN+U (U = 2.5 eV on Fe)", "starting_structure": "a calculated one from the Materials Project"}, "values": {"conductivity_W_per_m_K": 2.5, "conductivity_by_axis_W_per_m_K": {"a": 2.6, "b": 2.5, "c": 2.4}, "principal_conductivities_W_per_m_K": [2.4, 2.5, 2.7], "isotopically_pure_conductivity_W_per_m_K": 2.5, "conductivity_in_100_nm_grains_W_per_m_K": 2.3, "conductivity_by_axis_within_one_100_nm_grain_W_per_m_K": {"a": 2.4, "b": 2.3, "c": 2.2}, "frequency_below_which_heat_is_carried_in_100_nm_grains_cm-1": {"50%": 72, "90%": 183}, "percent_of_heat_by_the_lowest_three_branches_in_100_nm_grains": 83, "lattice_thermal_diffusivity_mm2_per_s": 0.67, "isochoric_heat_capacity_MJ_per_m3_K": 3.78, "heat_carriers": {"median_free_path_nm": 14, "median_speed_km_per_s": 3.2, "median_lifetime_ps": 3.4, "percent_of_heat_capacity_that_carries_half_the_heat": 0.48}, "frequency_below_which_heat_is_carried_cm-1": {"50%": 69, "90%": 158}, "percent_of_heat_by_frequency_cm-1": {"0 to 50": 25, "50 to 75": 36, "75 to 100": 19, "100 to 125": 8, "125 to 150": 2, "150 to 175": 1, "175 to 200": 2, "200 to 225": 2, "225 to 250": 2, "over 250": 4}, "percent_of_heat_by_branch": {"1": 36, "2": 22, "3": 27, "4": 1, "5": 1, "6": 1, "7 to 75": 12}, "modes_that_carry_the_most_heat": [{"branch": 3, "at": "q = (1/7, −1/7, 0)", "equivalent_wavevectors": 2, "frequency_cm-1": 57, "speed_km_per_s": 6.4, "lifetime_ps": 5.9, "percent_of_heat": 3.2}, {"branch": 1, "at": "q = (0, 1/7, 0)", "equivalent_wavevectors": 2, "frequency_cm-1": 26, "speed_km_per_s": 3.2, "lifetime_ps": 18, "percent_of_heat": 2.6}, {"branch": 3, "at": "q = (1/7, 0, −1/5)", "equivalent_wavevectors": 2, "frequency_cm-1": 69, "speed_km_per_s": 6.1, "lifetime_ps": 3.9, "percent_of_heat": 2.5}, {"branch": 1, "at": "q = (0, 0, 1/5)", "equivalent_wavevectors": 2, "frequency_cm-1": 36, "speed_km_per_s": 3.1, "lifetime_ps": 15, "percent_of_heat": 2.4}, {"branch": 3, "at": "q = (0, 1/7, 0)", "equivalent_wavevectors": 2, "frequency_cm-1": 54, "speed_km_per_s": 6.6, "lifetime_ps": 4.2, "percent_of_heat": 2.4}, {"branch": 3, "at": "q = (1/7, 0, 0)", "equivalent_wavevectors": 2, "frequency_cm-1": 56, "speed_km_per_s": 6.8, "lifetime_ps": 3.9, "percent_of_heat": 2.4}, {"branch": 2, "at": "q = (1/7, 0, 0)", "equivalent_wavevectors": 2, "frequency_cm-1": 28, "speed_km_per_s": 3.4, "lifetime_ps": 14, "percent_of_heat": 2.2}, {"branch": 3, "at": "q = (1/7, 1/7, −1/5)", "equivalent_wavevectors": 2, "frequency_cm-1": 80, "speed_km_per_s": 6.0, "lifetime_ps": 3.6, "percent_of_heat": 1.8}], "heat_capacity_weighted_anharmonic_linewidth_percent_of_frequency": 8.0, "cubic_forces_at_classical_thermal_displacements_percent_of_harmonic": 27, "four_phonon_percent_of_heat_carrying_phonons_scattering": 9, "tunnelling_percent_of_conductivity": null}, "ground_state": {"method": "r²SCAN+U", "program": "dft", "energy_above_hull_meV_per_atom": 31, "magnetic_order": "antiferromagnetic"}, "notes_on_the_results": {"notes": ["Those differ slightly, which adds to the error of any difference between the runs, and can by itself fail a check.", "The direction of the lowest principal value lies 9° from c.", "The conductivity would be 6% higher without four-phonon scattering, and unchanged in the relaxation-time approximation.", "Our own correction for the longest sound waves, which phono3py's mesh samples poorly, gives 11% of the conductivity.", "The grains' walls are taken to scatter every phonon. The conductivity in grains includes 1.0 W/(m K) of tunnelling, which was calculated again with the walls' scattering added to the modes' widths. The values by axis within one grain include tunnelling.", "Tunnelling isn't calculated again for the mean values without four-phonon scattering and with one isotope of each element, but is held at 1.0 W/(m K).", "By the fitted force constants, the lowest optical mode at Γ is 123 cm⁻¹, with 93% of its kinetic energy on Fe (23% on Fe10 and 21% on Fe2); and the lowest mode of the waves that double the cell, at q = (0, 0, 1/2), is 78 cm⁻¹, moving the atoms mostly along a, with 81% of its kinetic energy on Fe (12% on Fe5 and 12% on Fe12) and 19% on O. A mode can be low because its atoms are heavy, so these shares needn't show which atom is held most loosely.", "At 600 K its phonons are strongly damped. Heat then also shifts their frequencies, which is left out, and can change the value by a third or more.", "A separate calculation of its harmonic spectrum, by frozen waves, found no imaginary mode at its own wavevectors.", "The remaining notes are on the crystal's structure and ground state.", "The crystal's relaxation began in space group R-3 with 25 atoms in the primitive cell, and didn't keep that symmetry.", "The lowest calculated mixture of competing phases rests on the fitted energy of Fe, with which that metal's compounds are usually off by 0.1 eV for each of its atoms, and seldom by over 0.3. Alloys and other metal-rich compounds of Fe are left out in r²SCAN+U, and one of them might lower the mixture."]}, "run_times": {"this_property": ["Drawing of randomly displaced supercells: 12 s on 4 vCPUs (AMD EPYC).", "r²SCAN+U single point, 143 runs (spin-polarised): from 2.5 min (150 atoms, 4 k-points) to 31 min (200 atoms, 2×2×2 k-mesh) on 16 vCPUs, summing to 28 h.", "r²SCAN+U single point (250 atoms, 2×2×2 k-mesh, spin-polarised): 14 min on 32 vCPUs (Intel Xeon).", "r²SCAN+U single point (200 atoms, 4 k-points, spin-polarised): 52 min on 32 vCPUs (Intel Xeon).", "r²SCAN+U single point, with its SCF unconverged, 2 runs (250 atoms, 4 k-points, spin-polarised): 95 min to 5.8 h each on 32 vCPUs.", "r²SCAN+U single point, out of memory (250 atoms, 4 k-points, spin-polarised): 41 s on 32 vCPUs (Intel Xeon).", "PBEsol+U single point, 2 runs (50 atoms, 3×3×3 k-mesh, spin-polarised): 29 to 37 s each on 16 vCPUs (AMD EPYC).", "PBEsol+U search for the lowest filling of the orbitals (50 atoms, 8 k-points, spin-polarised, light settings): 2.7 min on 4 vCPUs (AMD EPYC).", "PBEsol+U relaxation, 2 runs (50 atoms, spin-polarised): 1.9 min (3×3×3 k-mesh, 9 steps) and 3.7 min (90 k-points, 2 steps) on 16 vCPUs (AMD EPYC).", "PBEsol+U single point with band energies, 2 runs (50 atoms, 90 k-points, spin-polarised): 4.2 min (bands at 60 k-points) and 5.2 min (bands at 90 k-points) on 16 vCPUs (AMD EPYC).", "PBEsol+U DFPT permittivity and Born charges with their ground state (50 atoms, 48 k-points, 4×4×4 k-mesh for the field's response in a reduced basis, spin-polarised): 41 min on 32 vCPUs (Intel Xeon).", "phono3py and FourPhonon, phonon Boltzmann transport with three-phonon scattering and randomly sampled four-phonon processes, after a fit of force constants to given forces (25 atoms, 245 three-phonon q-points): 92 min on 16 vCPUs (Intel Xeon).", "Together these used 774 vCPU-hours."]}}